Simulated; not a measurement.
{"formula": "Ca2MgO3", "space_group": "P-3m1", "property": "Seebeck coefficient against doping and temperature", "of": {"carriers": "holes"}, "method": {"name": "Boltzmann equation at a constant relaxation time, on HSE06's bands with spin–orbit coupling, as our own script fitted them to its levels and r²SCAN's", "program": "The DFT code and BoltzTraP2 26.3.1", "known_error": "In our only tests with gaps over 1 eV in r²SCAN, on three oxides and TiCoSb, whose gaps reach 2.2 eV, it fell short of all 14 measured coefficients, typically by a third."}, "notes": ["BoltzTraP2 interpolated the bands from 212 k-points that symmetry leaves distinct, and misses further points near the edges by about 1 meV.", "Each mass is that of one parabolic band with as many holes and the same conductivity or Seebeck coefficient.", "The values without an axis are for grains of all orientations side by side.", "While one sign of carrier conducts, the coefficient depends on how the relaxation time changes with energy, and not on its length. The second set of values has scattering in proportion to the density of states, which in doped crystals missed measurements by more, nearly always falling short, and sometimes had the wrong sign.", "Doping only moves the Fermi level in the static crystal's bands, which is crude at 10²¹ per cm³. Phonon drag and polarons are left out, and whether the crystal can be so doped or so heated isn't calculated.", "The remaining notes are on the crystal's structure and ground state.", "The gap in r²SCAN is typically 20 to 30% too narrow, by our tests."], "values": {"net_doping_per_cm3": [1e+18, 1e+19, 1e+20, 1e+21], "seebeck_coefficient_microvolt_per_K": {"300 K": [558, 363, 195, 97], "600 K": [711, 514, 323, 162], "900 K": [789, 591, 395, 214]}, "seebeck_coefficient_with_scattering_by_density_of_states_microvolt_per_K": {"300 K": [458, 264, 96, 39], "600 K": [588, 391, 203, 75], "900 K": [671, 473, 279, 116]}, "seebeck_coefficient_by_axis_microvolt_per_K": {"a": {"300 K": [580, 385, 212, 101], "600 K": [728, 530, 338, 172], "900 K": [802, 604, 408, 224]}, "c": {"300 K": [533, 339, 173, 91], "600 K": [685, 487, 298, 141], "900 K": [764, 566, 370, 192]}}, "conductivity_over_relaxation_time_1e18_per_ohm_m_s": {"300 K": [0.019, 0.18, 1.7, 14], "600 K": [0.014, 0.14, 1.4, 13], "900 K": [0.012, 0.12, 1.2, 11]}, "conductivity_over_relaxation_time_by_axis_1e18_per_ohm_m_s": {"a": {"300 K": [0.015, 0.15, 1.4, 13], "600 K": [0.013, 0.13, 1.3, 13], "900 K": [0.012, 0.12, 1.2, 11]}, "c": {"300 K": [0.026, 0.26, 2.1, 14], "600 K": [0.017, 0.16, 1.6, 13], "900 K": [0.012, 0.12, 1.2, 10]}}, "fermi_level_below_the_valence_band_top_eV": {"300 K": [-0.1, -0.04, 0.03, 0.15], "600 K": [-0.27, -0.15, -0.03, 0.12], "900 K": [-0.49, -0.31, -0.13, 0.07]}, "conductivity_mass_in_electron_masses": {"300 K": [1.5, 1.5, 1.7, 2.1], "600 K": [1.9, 2.0, 2.0, 2.2], "900 K": [2.3, 2.3, 2.4, 2.5]}, "seebeck_mass_in_electron_masses": {"300 K": [1.6, 1.7, 2.0, 3.5], "600 K": [2.7, 2.7, 2.8, 3.4], "900 K": [3.3, 3.3, 3.3, 3.6]}, "highest_power_factor_over_relaxation_time_1e10_W_per_m_K2_s": {"300 K": 13, "600 K": 33, "900 K": 51}, "doping_at_that_power_factor_per_cm3": {"300 K": 1e+21, "600 K": 1e+21, "900 K": 1e+21}, "seebeck_coefficient_at_that_power_factor_microvolt_per_K": {"300 K": 97, "600 K": 162, "900 K": 214}, "with_a_coefficient_of_at_least_100_microvolt_per_K": {"highest_power_factor_over_relaxation_time_1e10_W_per_m_K2_s": {"300 K": 13}, "doping_at_that_power_factor_per_cm3": {"300 K": 9e+20}, "seebeck_coefficient_at_that_power_factor_microvolt_per_K": {"300 K": 100}}, "gap_of_these_bands_eV": 5.73}, "structure": {"cell": {"a": 3.257, "c": 7.999}, "sites": [["Ca", "2d", "1/3", "2/3", 0.323], ["Mg", "1a", 0, 0, 0], ["O", "1b", 0, 0, 0.5], ["O", "2d", "1/3", "2/3", 0.8536]], "relaxed_in": "r²SCAN", "starting_structure": "a calculated one from the Open Quantum Materials Database"}, "ground_state": {"method": "r²SCAN", "program": "dft", "energy_above_hull_meV_per_atom": 80, "magnetic_order": "none"}, "notes_on_the_results": {"notes": ["The bands are r²SCAN's, corrected by a fit to HSE06's own levels at 62 k-points. Near the edges the fit misses a point that is left out of it by about 2 meV, on average.", "The bands have a gap of 5.73 eV, against a gap of 4.59 eV in r²SCAN with spin–orbit coupling.", "Within 0.3 eV of their top, the valence bands have maxima at Γ (one valley), at Γ (one valley, 0.09 eV lower) and at Γ (one valley, 0.12 eV lower).", "The highest power factor is sought among the dopings of 10¹⁷ to 10²¹ per cm³ that give the coefficient the carriers' own sign, and leave the Fermi level within 0.5 eV of the gap. At 300, 600 and 900 K it is still rising at one of those limits. At 300 K its coefficient is under 100 μV/K in size, so the carriers' own conduction of heat would leave a poor thermoelectric."]}, "run_times": {"this_property": ["r²SCAN+SOC single point with band energies, 2 runs (6 atoms, 144 k-points): 10 s (bands at 69 k-points) and 10 s (bands at 120 k-points) on 16 vCPUs (AMD EPYC).", "r²SCAN+SOC single point with band energies, 2 runs (6 atoms, 144 k-points): 10 s (bands at 63 k-points) and 10 s (bands at 14 k-points) on 4 vCPUs.", "Gaussian-process model of a hybrid's correction to the bands, 3 runs: 1 to 2 s each on 4 vCPUs (Intel Xeon), summing to 4 s.", "HSE06+SOC single point with band energies, 2 runs (6 atoms, 72 k-points, light settings): 34 s (bands at 20 k-points) and 40 s (bands at 28 k-points) on 16 vCPUs (AMD EPYC).", "BoltzTraP2, band interpolation and Boltzmann transport (6 atoms, 8 bands, 212 irreducible k-points): 9 s on 4 vCPUs (Intel Xeon).", "BoltzTraP2, band interpolation and search for valleys (6 atoms, 8 bands, 212 irreducible k-points): 6 s on 4 vCPUs (Intel Xeon).", "Together these used 28 vCPU-minutes."]}}